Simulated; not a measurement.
{"formula": "GeVSe3", "space_group": "P2_1/m", "property": "magnetic moments under pressure", "method": {"name": "r²SCAN+rVV10, from cells of slightly less and more volume with the shape and atoms relaxed, at 0 K", "program": "dft", "known_error": "In our tests of r²SCAN on three strongly magnetic metals, the net moment's fall with pressure was within 12% of the measured one in two of them, but three times too small in YFe₂, and in 29 crystals whose d ln m/d ln V was 1 or more, another meta-GGA found no magnetic order in half, and typically differed by a factor of two in the rest."}, "notes": ["Its molecules, chains or layers are only weakly bound to one another, so the modulus, and any slope per GPa, is rough.", "The remaining notes are on the crystal's structure and ground state.", "r²SCAN+rVV10 can give a metal moments that are too large, or that the real one lacks, and can choose the wrong order."], "caution": "The crystal's structure or ground state is in some doubt; see the notes after the results.", "values": {"log_moment_slope_with_log_volume": 0.23, "hydrostatic_bulk_modulus_GPa": 34.1}, "structure": {"cell": {"a": 6.62, "b": 3.568, "c": 9.182, "beta": 89.9}, "sites": [["Ge", "2e", 0.0672, 0.25, 0.2938], ["V", "2e", 0.4291, 0.25, 0.6631], ["Se", "2e", 0.1178, 0.25, 0.8346], ["Se", "2e", 0.4106, 0.25, 0.181], ["Se", "2e", 0.7456, 0.25, 0.4938]], "relaxed_in": "r²SCAN+rVV10", "starting_structure": "a calculated one from the Alexandria database"}, "ground_state": {"method": "r²SCAN+rVV10", "program": "dft", "energy_above_hull_meV_per_atom": 47, "magnetic_order": "antiferromagnetic"}, "notes_on_the_results": {"notes": ["With 2% less and more volume (steps of 0.02 in ln V), and the shape and atoms relaxed, in the same magnetic order, the pressure changes by +0.76 and −0.60 GPa, which is a bulk modulus of 34.1 GPa. Each 1% of volume changes a by 0.14%, b by 0.17% and c by 0.69%, and the angles too.", "The integral of the spin density's size, which is 0.53 μB per atom, changes by −0.50% when squeezed and by +0.43% when stretched, so d ln m/d ln V is 0.23.", "The remaining notes are on the crystal's structure and ground state.", "The ground state's bands, in r²SCAN+rVV10, touch or overlap only slightly, and that functional can close a real gap."]}, "run_times": {"this_property": ["r²SCAN+rVV10 relaxation in a fixed cell, 9 runs (10 atoms, 400 k-points, spin-polarised): from 66 s (3 steps) to 3.5 min (5 steps) on 16 vCPUs (Intel Xeon), summing to 20 min."]}}